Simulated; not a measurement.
{"formula": "Rb2K3IO6", "space_group": "C2/m", "property": "phonon spectrum", "method": {"name": "harmonic phonons by finite displacements in r²SCAN", "program": "Our DFT code for the forces and phonopy 4.13 for the interpolation, with our own scripts for the force constants and sums", "known_error": "In our tests of r²SCAN, 11 of 136 crystals with a measured structure had an imaginary mode, and in 7 crystals whose lowest mode was at 20i to 73i cm⁻¹, VASP's lay within 9 cm⁻¹ of it."}, "notes": ["The force constants are from frozen waves at 6 distinct wavevectors, on a superlattice that is at least 12 Å across.", "The LO–TO splitting is from Born charges and ε∞ found by perturbation theory in our DFT code with r²SCAN.", "The optical frequencies at Γ are without the shift of the longitudinal modes.", "The zone's boundary is listed only where a wave doubles the cell.", "The dispersion's lines are in the reciprocal axes of the conventional cell, and run from Γ up to the wave that doubles the primitive cell. A point with * is interpolated, which is least sure for the lowest branches, and can make a real mode imaginary. At ζ = 0 the longitudinal modes have their shift for that direction.", "A negative frequency is an imaginary one.", "Wavevectors q are in the reciprocal axes of the conventional cell. After ≡ comes the shortest equivalent one.", "The values leave out spin–orbit coupling.", "The remaining notes are on the crystal's structure and ground state.", "The gap in r²SCAN is typically 20 to 30% too narrow, by our tests."], "caution": "Some of these results are doubtful; see the notes after them.", "structure": {"cell": {"a": 6.498, "b": 11.068, "c": 6.478, "beta": 112.6}, "sites": [["Rb", "4g", 0, 0.3221, 0], ["K", "2a", 0, 0, 0], ["K", "4h", 0, 0.1651, 0.5], ["I", "2d", 0, 0.5, 0.5], ["O", "4i", 0.3272, 0, 0.6799], ["O", "8j", 0.1899, 0.3776, 0.6875]], "relaxed_in": "r²SCAN", "starting_structure": "a calculated one from the Open Quantum Materials Database"}, "values": {"has_imaginary_modes": true, "most_imaginary_frequency_cm-1": -46, "most_imaginary_at": "Γ", "highest_frequency_cm-1": 645, "optical_frequencies_at_gamma_cm-1": [-46, 71, 78, 94, 100, 104, 114, 119, 144, 146, 165, 167, 168, 177, 200, 205, 211, 230, 312, 318, 329, 416, 420, 422, 429, 431, 443, 525, 541, 552, 552, 578, 634], "highest_longitudinal_frequency_at_gamma_cm-1": 645, "frequencies_at_zone_boundary_cm-1": {"q = (1, 0, 0) ≡ (0, 1, 0)": [-44, 45, 52, 64, 71, 85, 90, 104, 113, 118, 128, 137, 142, 145, 169, 174, 179, 200, 203, 213, 228, 313, 319, 323, 415, 419, 425, 429, 449, 465, 525, 553, 561, 578, 613, 634], "q = (1/2, 1/2, 1/2)": [-38, 54, 64, 72, 78, 81, 97, 105, 108, 120, 131, 133, 136, 141, 164, 172, 188, 197, 202, 212, 229, 301, 319, 326, 417, 427, 433, 434, 444, 454, 535, 558, 559, 561, 616, 636], "q = (1/2, 1/2, 0)": [-37, 51, 61, 65, 80, 82, 97, 106, 121, 125, 135, 140, 141, 147, 150, 165, 189, 198, 201, 203, 241, 309, 321, 325, 422, 423, 426, 435, 436, 461, 541, 549, 556, 572, 611, 635], "q = (1, 0, 1/2) ≡ (0, 1, 1/2)": [-36, 64, 75, 77, 80, 84, 90, 99, 112, 130, 132, 132, 142, 153, 153, 161, 180, 192, 203, 208, 240, 306, 318, 325, 421, 427, 432, 433, 445, 453, 548, 557, 565, 570, 593, 635], "q = (0, 0, 1/2)": [-36, 45, 62, 67, 69, 85, 89, 108, 110, 116, 119, 120, 164, 167, 168, 173, 180, 195, 200, 204, 243, 303, 324, 328, 423, 424, 427, 429, 445, 456, 528, 541, 551, 569, 635, 638]}, "dispersion_cm-1": {"(ζ, 0, 0)": {"ζ = 0": [-32, 0, 0, 0, 71, 84, 94, 100, 104, 114, 120, 144, 146, 165, 168, 174, 177, 200, 205, 230, 237, 312, 319, 329, 416, 420, 429, 431, 443, 460, 525, 541, 552, 569, 630, 634], "ζ = 1/2*": [-36, 55, 56, 63, 74, 96, 100, 100, 120, 125, 131, 134, 144, 146, 153, 176, 178, 199, 201, 205, 241, 309, 323, 323, 421, 421, 426, 431, 442, 460, 535, 546, 567, 571, 609, 636], "ζ = 1": [-44, 45, 52, 64, 71, 85, 90, 104, 113, 118, 128, 137, 142, 145, 169, 174, 179, 200, 203, 213, 228, 313, 319, 323, 415, 419, 425, 429, 449, 465, 525, 553, 561, 578, 613, 634]}, "(0, ζ, 0)": {"ζ = 0": [-46, 0, 0, 0, 71, 78, 99, 100, 104, 114, 119, 144, 147, 165, 167, 168, 200, 205, 211, 211, 230, 312, 318, 329, 416, 420, 422, 431, 443, 467, 525, 541, 552, 578, 625, 634], "ζ = 1/2*": [-45, 26, 36, 59, 64, 85, 97, 100, 109, 112, 123, 143, 148, 149, 159, 175, 193, 204, 207, 212, 229, 314, 319, 325, 416, 419, 424, 432, 444, 467, 525, 549, 552, 578, 620, 634], "ζ = 1": [-44, 45, 52, 64, 71, 85, 90, 104, 113, 118, 128, 137, 142, 145, 169, 174, 179, 200, 203, 213, 228, 313, 319, 323, 415, 419, 425, 429, 449, 465, 525, 553, 561, 578, 613, 634]}, "(0, 0, ζ)": {"ζ = 0": [-40, 0, 0, 0, 71, 86, 94, 100, 104, 114, 126, 146, 149, 165, 168, 173, 177, 200, 205, 230, 233, 312, 318, 329, 420, 420, 429, 431, 443, 457, 525, 541, 552, 569, 634, 639], "ζ = 1/4*": [-37, 27, 37, 61, 73, 82, 90, 104, 104, 113, 128, 132, 153, 166, 166, 172, 178, 199, 205, 221, 237, 308, 321, 328, 420, 423, 428, 431, 444, 456, 526, 541, 552, 569, 634, 638], "ζ = 1/2": [-36, 45, 62, 67, 69, 85, 89, 108, 110, 116, 119, 120, 164, 167, 168, 173, 180, 195, 200, 204, 243, 303, 324, 328, 423, 424, 427, 429, 445, 456, 528, 541, 551, 569, 635, 638]}}, "density_of_states": {"bin_width_cm-1": 40, "percent_of_modes": [1, 10, 13, 14, 9, 8, 1, 4, 5, 0, 11, 5, 0, 7, 4, 5, 0], "percent_imaginary": 2.8}, "mean_frequency_cm-1": null, "zero_point_energy_meV_per_atom": null, "vibrational_entropy_J_per_K_mol_atoms": null, "isochoric_heat_capacity_J_per_K_mol_atoms": null}, "ground_state": {"method": "r²SCAN", "program": "our DFT code", "energy_above_hull_meV_per_atom": 0, "magnetic_order": "none"}, "notes_on_the_results": {"notes": ["There are imaginary modes at 6 of the 6 wavevectors that were calculated. The lowest calculated mode is 46i cm⁻¹ at Γ. It has 83% of its kinetic energy on K. K moves furthest. So the crystal would distort at 0 K, unless zero-point motion prevents it. Heat can make such a structure stable, which harmonic phonons can't show.", "The sums over the modes don't count as values, since they need every mode to be real. With every imaginary mode, which is 2.8% of all, taken as a real one of the same size, the sums over the zone give a mean frequency of 271 cm⁻¹, a zero-point energy of 50.3 meV per atom, and at 298 K an entropy of 27.5 and a heat capacity of 20.9 J/(K·mol of atoms). The lowest gap in the spectrum runs from 243 to 301 cm⁻¹."]}, "run_times": {"this_property": ["Our DFT code, r²SCAN single point (12 atoms, 128 k-points): 36 s on 4 vCPUs (Intel Xeon).", "Our DFT code, r²SCAN single point, 99 runs: from 7 s (12 atoms, 128 k-points) to 1.7 min (24 atoms, 64 k-points) on 16 vCPUs, summing to 40 min.", "Our DFT code, r²SCAN DFPT permittivity and Born charges with their ground state (12 atoms, 84 k-points, further k-points of its own for the field's response): 20 s on 16 vCPUs (Intel Xeon).", "phonopy, phonon spectrum and thermal properties from given force constants (12 atoms): 9 s on 4 vCPUs (Intel Xeon).", "phonopy, phonon density of states from given force constants (12 atoms): 4 s on 4 vCPUs (Intel Xeon).", "phonopy, phonon dispersion from given force constants (12 atoms): 1 s on 4 vCPUs (Intel Xeon).", "Together these used 11 vCPU-hours."]}}